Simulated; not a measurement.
{"formula": "BiMn7O12", "space_group": "Cm", "property": "effective masses", "method": {"name": "HSE06 without spin–orbit coupling or phonons, as the bare bands' conductivity masses, averaged over each edge's carriers at 300 K", "program": "dft"}, "notes": ["Those differ slightly, which adds to the error of any difference between the runs, and can by itself fail a check.", "Spin–orbit coupling on its heavy atoms can change the masses markedly.", "HSE06 can hold up moments and open a false gap in a compound that is really a metal, as many with one d electron or a mixed valence are.", "Coordinates of k are in the reciprocal axes of the conventional cell.", "The remaining notes are on the crystal's structure and ground state.", "r²SCAN+U can choose the wrong magnetic order, or give one to a crystal that really has none."], "caution": "Some of these results are doubtful; see the notes after them.", "values": {"electron_mass_mₑ": 0.87, "electron_mass_in_the_lightest_direction_mₑ": 0.52, "electron_mass_in_the_heaviest_direction_mₑ": 1.8, "electron_density_of_states_mass_mₑ": 0.61, "effective_density_of_conduction_states_at_300_K_per_cm3": 1.2e+19, "hole_mass_mₑ": 2.0, "hole_mass_in_the_lightest_direction_mₑ": 1.2, "hole_mass_in_the_heaviest_direction_mₑ": 4.7, "hole_density_of_states_mass_mₑ": 2.5, "effective_density_of_valence_states_at_300_K_per_cm3": 9.7e+19}, "structure": {"cell": {"a": 10.579, "b": 7.436, "c": 7.509, "beta": 134.6}, "sites": [["Bi", "2a", -0.0001, 0, -0.0006], ["Mn", "2a", 0.0282, 0, 0.5034], ["Mn", "2a", 0.5295, 0, 0.0098], ["Mn", "2a", 0.5355, 0, 0.5174], ["Mn", "4b", 0.2769, 0.2421, 0.0112], ["Mn", "4b", 0.2831, 0.2492, 0.508], ["O", "2a", 0.201, 0, 0.8634], ["O", "2a", 0.2066, 0, 0.4933], ["O", "2a", 0.8466, 0, 0.5055], ["O", "2a", 0.8584, 0, 0.136], ["O", "4b", 0.0188, 0.3085, 0.1734], ["O", "4b", 0.0404, 0.3113, 0.8451], ["O", "4b", 0.2288, 0.3269, 0.6998], ["O", "4b", 0.3525, 0.1796, 0.3385]], "relaxed_in": "r²SCAN+U (U = 1.7 eV on Mn)", "starting_structure": "a calculated one from the Materials Project"}, "ground_state": {"method": "r²SCAN+U", "program": "dft", "energy_above_hull_meV_per_atom": 32, "magnetic_order": "ferromagnetic", "kind_of_order_is_decided_in_this_method": false}, "notes_on_the_results": {"notes": ["Electrons at 300 K, from the DFT code's levels in HSE06, without spin–orbit coupling, which isn't set up here for magnets. The sums are on a k-mesh of 3,840 points, calculated only where there are carriers. HSE06's levels were found at 137 distinct points, and give a gap of 0.54 eV. The electrons lie in one valley at Γ.", "Over all their valleys, the conductivity mass is 0.52 mₑ along b, 1.04 at 10° from the normal to the ab plane and 1.81 at 10° from a, with a harmonic mean of 0.87. The density-of-states mass is 0.61 mₑ, and so the complexity factor is 0.6, which is that mass over the conductivity mass's harmonic mean in all three directions, both unrounded, to the power 3/2. Among the calculated states within 0.1 eV of the edge, the next band of its spin lies at least 1.57 eV higher at the same wavevector. At the centre of the edge's valley, the two are 1.75 eV apart.", "The electrons' edge is of the majority spin. The density-of-states mass is that of one band with both spins which would hold as many carriers. The masses are averaged over any magnetic domains, with the moments held in their order, which a real crystal may have lost at 300 K.", "Holes at 300 K, from the DFT code's levels in HSE06, without spin–orbit coupling, which isn't set up here for magnets. The sums are on a k-mesh of 1,920 points, calculated only where there are carriers. HSE06's levels were found at 327 distinct points, and give a gap of 0.52 eV. The holes lie in two valleys near k = (0.55, 0, −0.7).", "Over all their valleys, the conductivity mass is 1.20 mₑ along b, 2.31 at 17° from c and 4.74 at 17° from the normal to the bc plane, with a harmonic mean of 2.03. The density-of-states mass is 2.46 mₑ, and so the complexity factor is 1.3, which is that mass over the conductivity mass's harmonic mean in all three directions, both unrounded, to the power 3/2. Among the calculated states within 0.1 eV of the edge, the next band of its spin lies at least 0.30 eV lower at the same wavevector. At the centre of the edge's valley, the two are 1.01 eV apart.", "The holes' edge is of the majority spin. The density-of-states mass is that of one band with both spins which would hold as many carriers. The masses are averaged over any magnetic domains, with the moments held in their order, which a real crystal may have lost at 300 K.", "The remaining notes are on the crystal's structure and ground state.", "The crystal comes out as a metal with its U, which suits insulators: a U favours moments, and an order of charges or orbitals that would open a gap can be missed."], "on_the_method": {"known_error": "We have no test on magnets or on so narrow a gap, and in our tests on 15 crystals without moments and with gaps over 1 eV, HSE06's electron masses were typically 10% from the measured ones, while holes' are less sure."}}, "run_times": {"this_property": ["HSE06 single point with band energies, 67 runs (20 atoms, 80 k-points, spin-polarised): from 2.3 min to 4.1 min (both of those: bands at 7 k-points) on 16 vCPUs (AMD EPYC), summing to 3.5 h.", "PBEsol+U single point, 2 runs (20 atoms, 16 k-points, spin-polarised): 13 s each on 4 vCPUs (AMD EPYC).", "PBEsol+U search for the lowest filling of the orbitals (20 atoms, 16 k-points, spin-polarised, light settings): 26 s on 4 vCPUs (AMD EPYC).", "HSE06 single point with band energies (20 atoms, 80 k-points, bands at 5 k-points, spin-polarised): 5.8 min on 16 vCPUs (AMD EPYC).", "Together these used 58 vCPU-hours."]}}